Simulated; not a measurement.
{"formula": "Ra2NBr", "space_group": "R-3m", "property": "electric field gradients and quadrupole couplings", "method": {"name": "r²SCAN+rVV10", "program": "dft", "known_error": "In our tests on 74 crystals, 83 quadrupole couplings of various elements lay typically 10% from the measured ones, and within 25% four times in five, though small ones can be far off."}, "notes": ["The gradients are for atoms at rest. Vzz is the tensor's principal value of largest size. A coupling is the size of eQVzz/h, for the isotope's tabulated quadrupole moment Q (Stone, IAEA, INDC(NDS)-0833, 2021).", "We haven't compared a gradient at Ra with measurement, so the known error doesn't cover it.", "The values leave out spin–orbit coupling.", "The remaining notes are on the crystal's structure and ground state.", "Nearly all the compounds of Ra from which the hull is built are copies of like elements' compounds, so a missing competing phase is likelier than usual."], "caution": "The crystal's structure or ground state is in some doubt; see the notes after the results.", "structure": {"cell": {"a": 4.217, "c": 24.556}, "sites": [["Ra", "6c", 0, 0, 0.2712], ["N", "3a", 0, 0, 0], ["Br", "3b", 0, 0, 0.5]], "relaxed_in": "r²SCAN+rVV10", "starting_structure": "a guess, made by putting other elements into another crystal's structure, with its cell estimated from like compounds, by learned potentials and a fit to DFT's volumes"}, "values": {"sites": {"Ra": {"Vzz_1e21_V_per_m2": -2.76, "asymmetry": 0.0}, "N": {"Vzz_1e21_V_per_m2": 0.57, "asymmetry": 0.0, "isotope": "14N", "quadrupole_coupling_size_MHz": 0.284, "highest_NQR_line_MHz": 0.213}, "Br": {"Vzz_1e21_V_per_m2": 4.92, "asymmetry": 0.0, "Vzz_axis": "along c", "isotope": "79Br", "quadrupole_coupling_size_MHz": 36.7, "highest_NQR_line_MHz": 18.4}}}, "ground_state": {"method": "r²SCAN+rVV10", "program": "dft", "energy_above_hull_meV_per_atom": 0, "magnetic_order": "none"}, "notes_on_the_results": {"notes": ["By Löwdin's projections, Br's p orbital along the axis of Vzz holds 1.76 electrons, and the two across it 1.81 each on average. These counts move charge from anions to cations, so they compare only between sites with like neighbours, and to about 0.03 electron. In our tests an imbalance of under 0.2 electron followed the gradient poorly.", "The remaining notes are on the crystal's structure and ground state.", "At its size, the gap in r²SCAN+rVV10 is typically 20 to 40% too narrow, by our tests, and can be under half the real one."]}, "run_times": {"this_property": ["r²SCAN+rVV10 single point with electric field gradients (4 atoms, 392 k-points): 20 s on 4 vCPUs (Intel Xeon).", "r²SCAN+rVV10 single point (4 atoms, 392 k-points): 22 s on 4 vCPUs (Intel Xeon).", "Together these used 2.8 vCPU-minutes."]}}